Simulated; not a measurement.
{"formula": "CaAl2S4", "space_group": "Pnma", "property": "lattice thermal conductivity", "of": {"temperature_K": 300}, "method": {"name": "the phonons' Boltzmann equation with three-phonon, four-phonon and isotope scattering, and wave-like tunnelling between branches, on forces from r²SCAN", "program": "The DFT code, phono3py 4.13 and FourPhonon 1.3, with our own scripts for the force constants", "known_error": "In our test of r²SCAN near 300 K on 44 crystals that are bonded in three dimensions, it lay typically 13% above single crystals' measured values and 50% above polycrystals', and one in ten was off by a factor of 2."}, "notes": ["The crystal is taken as perfectly ordered, and any mixing of its elements on one kind of site, as in a solid solution, would usually lower the conductivity, and greatly if their masses differ widely.", "The conductivity is a mean over directions, for the perfect lattice as it is at 0 K, whether or not that survives to this temperature.", "The force constants were fitted to the forces in 50 randomly displaced supercells, with Born charges found by perturbation theory with r²SCAN.", "The strongest bonds set the cubic forces' share, which says little of a loosely held atom.", "The carriers' medians are weighted by the heat that each mode carries, and that of the free path needn't be the product of the other two. These medians follow whichever modes still carry the heat, so more scattering can raise them.", "Branches are counted from the lowest at each wavevector.", "The phonons' mesh has 189 wavevectors, and a listed mode's share of the heat is that of all its equivalent wavevectors together. The modes nearest Γ also stand for the longer waves that the mesh misses, so their shares, and those of the lowest frequencies, depend on the mesh.", "Tunnelling between branches is in the conductivity, and is left out of the shares of the heat and of the medians.", "An element's sites are numbered in the order in which the structure lists them.", "Wavevectors q are in the reciprocal axes of the conventional cell.", "The remaining notes are on the crystal's structure and ground state.", "The gap in r²SCAN is typically 20 to 30% too narrow, by our tests."], "caution": "The crystal's structure or ground state is in some doubt; see the notes after the results.", "structure": {"cell": {"a": 13.52, "b": 7.402, "c": 6.031}, "sites": [["Ca", "4c", 0.2368, 0.25, 0.4981], ["Al", "4a", 0, 0, 0], ["Al", "4c", 0.4261, 0.25, 0.0925], ["S", "4c", 0.0702, 0.25, 0.2132], ["S", "4c", 0.4217, 0.25, 0.7218], ["S", "8d", 0.142, 0.508, 0.7565]], "relaxed_in": "r²SCAN", "starting_structure": "a guess, made by putting other elements into another crystal's structure, and relaxing or resizing it with learned potentials"}, "values": {"conductivity_W_per_m_K": 3.8, "conductivity_by_axis_W_per_m_K": {"a": 3.1, "b": 3.8, "c": 4.4}, "isotopically_pure_conductivity_W_per_m_K": 3.8, "conductivity_in_100_nm_grains_W_per_m_K": 2.6, "conductivity_by_axis_within_one_100_nm_grain_W_per_m_K": {"a": 2.0, "b": 2.8, "c": 3.1}, "frequency_below_which_heat_is_carried_in_100_nm_grains_cm-1": {"50%": 69, "90%": 203}, "percent_of_heat_by_the_lowest_three_branches_in_100_nm_grains": 51, "lattice_thermal_diffusivity_mm2_per_s": 2.3, "isochoric_heat_capacity_MJ_per_m3_K": 1.67, "heat_carriers": {"median_free_path_nm": 35, "median_speed_km_per_s": 3.2, "median_lifetime_ps": 10.0, "percent_of_heat_capacity_that_carries_half_the_heat": 0.72}, "frequency_below_which_heat_is_carried_cm-1": {"50%": 58, "90%": 169}, "percent_of_heat_by_frequency_cm-1": {"0 to 25": 7, "25 to 50": 34, "50 to 75": 30, "75 to 100": 11, "100 to 125": 4, "125 to 150": 3, "150 to 175": 2, "175 to 200": 3, "200 to 225": 2, "225 to 250": 1, "over 250": 4}, "percent_of_heat_by_branch": {"1": 22, "2": 26, "3": 13, "4": 8, "5": 10, "6": 2, "7 to 84": 20}, "modes_that_carry_the_most_heat": [{"branch": 2, "at": "q = (1/3, 1/7, 1/9)", "equivalent_wavevectors": 8, "frequency_cm-1": 45, "speed_km_per_s": 3.5, "lifetime_ps": 28, "percent_of_heat": 4.3}, {"branch": 3, "at": "q = (0, 0, 1/9)", "equivalent_wavevectors": 2, "frequency_cm-1": 47, "speed_km_per_s": 7.5, "lifetime_ps": 22, "percent_of_heat": 4.0}, {"branch": 2, "at": "q = (0, 1/7, 1/9)", "equivalent_wavevectors": 4, "frequency_cm-1": 35, "speed_km_per_s": 3.8, "lifetime_ps": 37, "percent_of_heat": 3.4}, {"branch": 2, "at": "q = (1/3, 0, 1/9)", "equivalent_wavevectors": 4, "frequency_cm-1": 38, "speed_km_per_s": 3.5, "lifetime_ps": 32, "percent_of_heat": 3.1}, {"branch": 4, "at": "q = (1/3, 0, 0)", "equivalent_wavevectors": 2, "frequency_cm-1": 48, "speed_km_per_s": 5.5, "lifetime_ps": 18, "percent_of_heat": 2.8}, {"branch": 5, "at": "q = (1/3, 0, 1/9)", "equivalent_wavevectors": 4, "frequency_cm-1": 65, "speed_km_per_s": 5.8, "lifetime_ps": 9.7, "percent_of_heat": 2.5}, {"branch": 5, "at": "q = (1/3, 1/7, 0)", "equivalent_wavevectors": 4, "frequency_cm-1": 61, "speed_km_per_s": 5.4, "lifetime_ps": 11, "percent_of_heat": 2.3}, {"branch": 1, "at": "q = (0, 1/7, 0)", "equivalent_wavevectors": 2, "frequency_cm-1": 20, "speed_km_per_s": 3.2, "lifetime_ps": 65, "percent_of_heat": 2.3}], "heat_capacity_weighted_anharmonic_linewidth_percent_of_frequency": 2.0, "cubic_forces_at_classical_thermal_displacements_percent_of_harmonic": 17, "four_phonon_percent_of_heat_carrying_phonons_scattering": 5, "tunnelling_percent_of_conductivity": 10}, "ground_state": {"method": "r²SCAN", "program": "dft", "energy_above_hull_meV_per_atom": 29, "magnetic_order": "none"}, "notes_on_the_results": {"notes": ["The conductivity would be 4% higher without four-phonon scattering, and unchanged in the relaxation-time approximation.", "Our own correction for the longest sound waves, which phono3py's mesh samples poorly, gives 15% of the conductivity.", "The grains' walls are taken to scatter every phonon. The conductivity in grains includes 0.38 W/(m K) of tunnelling, which was calculated again with the walls' scattering added to the modes' widths. The values by axis within one grain include tunnelling.", "Tunnelling isn't calculated again for the mean values without four-phonon scattering and with one isotope of each element, but is held at 0.38 W/(m K).", "By the fitted force constants, the lowest optical mode at Γ is 60 cm⁻¹, moving the atoms mostly along b, with 65% of its kinetic energy on S (24% on S3 and 24% on S1) and 33% on Al (17% on Al1 and 16% on Al2); and the lowest mode of the waves that double the cell, at q = (1/2, 0, 0), is 38 cm⁻¹, moving the atoms mostly along b, with 59% of its kinetic energy on S (28% on S3 and 16% on S1), 26% on Al (13% on Al2 and 13% on Al1) and 15% on Ca. Under 40 cm⁻¹ the fit can be off by tens of cm⁻¹, and can hide a weak instability. A mode can be low because its atoms are heavy, so these shares needn't show which atom is held most loosely.", "A separate calculation of its harmonic spectrum, by frozen waves, found no imaginary mode at its own wavevectors.", "The remaining notes are on the crystal's structure and ground state.", "The crystal lies 29 meV per atom above another structure of this formula, one from the Materials Project in space group Fddd."]}, "run_times": {"this_property": ["Drawing of randomly displaced supercells: 3 s on 4 vCPUs (AMD EPYC).", "r²SCAN single point, 54 runs: from 7 s (112 atoms, 2 k-points) to 73 s (140 atoms, 6 k-points) on 16 vCPUs, summing to 25 min.", "r²SCAN DFPT permittivity and Born charges with their ground state (28 atoms, 18 k-points, further k-points of its own for the field's response): 57 s on 16 vCPUs (Intel Xeon).", "phono3py and FourPhonon, phonon Boltzmann transport with three-phonon scattering and randomly sampled four-phonon processes, after a fit of force constants to given forces (28 atoms, 189 three-phonon q-points): 7.5 min on 16 vCPUs (AMD EPYC).", "Together these used 9.0 vCPU-hours."]}}